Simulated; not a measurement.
{"formula": "KHg(HF2)F4", "space_group": "P-1", "property": "refractive index and optical absorption", "method": {"name": "r²SCAN by independent particles, moved to HSE06's gap, without excitons, local fields, phonons or spin–orbit coupling", "program": "dft", "known_error": "In our tests on 54 crystals with direct gaps over 1.2 eV, it missed the refractive index measured below the gap by 3% on average, while Abbe numbers were about a quarter too high, and absorption near the edge was often only half the measured."}, "notes": ["The onsets share the error of HSE06's gap. In our tests on 150 semiconductors to which it gave 1 to 4 eV, HSE06 missed the measured gap by 0.3 eV on average, and was up to about 1 eV too narrow in ionic ones.", "Coordinates of k are in the reciprocal axes of the conventional cell.", "The remaining notes are on the crystal's structure and ground state.", "The gap of a halide in r²SCAN is typically 25 to 35% too narrow, by our tests."], "caution": "Some of these results are doubtful; see the notes after them.", "values": {"refractive_index_at_long_wavelengths": 1.65, "electronic_permittivity": 2.73, "refractive_index_at_589_nm": 1.71, "refractive_index_at_589_nm_by_polarisation": {"at 28° from c": 1.41, "at 34° from b": 1.82, "at 38° from a": 1.86}, "birefringence_at_long_wavelengths": 0.375, "birefringence_at_589_nm": 0.444, "abbe_number": null, "onset_of_direct_absorption_at_1_per_μm_eV": 3.13, "onset_above_band_gap_eV": 0.47, "onset_of_direct_absorption_at_10_per_μm_eV": 4.64, "direct_absorption_at_589_nm_per_μm": 0, "efficiency_of_an_ideal_solar_cell_0.5_μm_thick_by_direct_absorption_percent": 4.1}, "structure": {"cell": {"a": 4.546, "b": 5.134, "c": 5.76, "alpha": 93.29, "beta": 104.58, "gamma": 95.12}, "sites": [["K", "1a", 0, 0, 0], ["Hg", "1h", 0.5, 0.5, 0.5], ["H", "1e", 0.5, 0.5, 0], ["F", "2i", 0.1315, 0.5981, 0.2929], ["F", "2i", 0.2819, 0.164, 0.5087], ["F", "2i", 0.4686, 0.6884, 0.9057]], "relaxed_in": "r²SCAN", "starting_structure": "a calculated one from the Alexandria database"}, "ground_state": {"method": "r²SCAN", "program": "dft", "energy_above_hull_meV_per_atom": 0, "magnetic_order": "none"}, "notes_on_the_results": {"notes": ["Every transition is moved up by 1.37 eV, which makes the least direct gap 2.69 eV, as in HSE06. That is also its band gap, to within 0.02 eV.", "The transition across r²SCAN's least direct gap, at the zone-boundary point k = (0.5, −0.5, 0), is forbidden or nearly so: its Kane energy 2|p|²/m is under 0.01 eV. The first transition at that point whose mean Kane energy is 1 eV or more lies 2.84 eV higher.", "Direct absorption that is under 1 per μm, but can still matter in a thick piece, begins at the least direct gap of 2.69 eV.", "Some polarisation reaches 1 per μm at 2.85 eV, but from 2.93 to 3.12 eV none does, and only at 3.46 eV do they all. The first polarisation lies at 46° from a and the last at 40° from b, 25° apart. In between, the strongest absorption falls back to 0.72 per μm, at 3.09 eV.", "Up to 10 eV, the mean ε₂, smoothed by 0.1 eV, has peaks of 0.81 at 3.7 eV, 2.1 at 4.8 eV and 11 at 6.1 eV.", "The mean index rises by 0.0510 from 656 to 486 nm, for an Abbe number of 13.9, which doesn't count, since the crystal absorbs at or near those wavelengths.", "Sunlight (AM1.5G) offers 4.3 mA/cm² above the band gap of 2.67 eV, of which a film 500 nm thick on a mirror, with no reflection at its front, absorbs 1.9. With only the radiative loss of a perfect absorber with that gap, a film's efficiency would be 4.1%. That is as uncertain as the absorption near the edge.", "The shift exceeds the gap that it corrects, so the strength of the absorption near the edge is uncertain. If p, d or f levels of Hg form a band edge, spin–orbit coupling mixes them, which can brighten a weak or forbidden transition, though not one that parity forbids, and can shrink the spread between polarisations.", "Spin–orbit coupling, which is left out, widens the least direct gap by 0.06 eV, and may move the onsets by as much.", "A weaker band lies below the main absorption, and the onset at 1 per μm may be either's.", "The remaining notes are on the crystal's structure and ground state.", "The crystal's relaxation began in space group P1 with 9 atoms in the primitive cell, and ended within 0.03 Å of the higher symmetry of space group P-1."]}, "run_times": {"this_property": ["HSE06 single point with band energies (9 atoms, 150 k-points, bands at 9 k-points): 47 s on 16 vCPUs (Intel Xeon).", "r²SCAN single point with independent-particle optics (9 atoms, 144 k-points, 72-point k-mesh for the optics, 65 bands, k·p interpolation between the k-points): 52 s on 4 vCPUs (Intel Xeon).", "r²SCAN single point with independent-particle optics (9 atoms, 144 k-points, 1 k-point for the optics, 13 empty bands): 31 s on 4 vCPUs (Intel Xeon).", "Together these used 18 vCPU-minutes."]}}